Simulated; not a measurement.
{"formula": "Na3U2TaN6", "space_group": "C2/m", "property": "refractive index and optical absorption", "method": {"name": "r²SCAN by independent particles, moved to HSE06's gap, without excitons, local fields, phonons or spin–orbit coupling", "program": "dft", "known_error": "We have no test on magnets, and in our tests on 54 other crystals with direct gaps over 1.2 eV, it missed the refractive index measured below the gap by 3% on average."}, "notes": ["Spin–orbit coupling, which is left out, splits a partly filled f shell, and may change the gap and this spectrum markedly.", "The onsets share the error of HSE06's gap. We have no test on such magnets, and in our tests on four magnetic dioxides of actinides HSE06 missed the measured gap by 0.3 eV on average.", "The remaining notes are on the crystal's structure and ground state.", "A partly filled 5f shell has several states in r²SCAN, and a calculation can end in one that is up to 0.1 eV per atom above the lowest, with another gap and another ranking of the magnetic orders. In our tests against measurement, r²SCAN bound U₂N₃ too strongly, by 0.12 to 0.15 eV per atom, though it had UN's formation energy right.", "The ground state's moments on uranium are the spins alone, without the orbital moments that spin–orbit coupling brings. The real moments on uranium, and their order, may be quite different, or they may vanish.", "r²SCAN puts the filled 5f levels of uranium too high and the empty ones too low, so the real gap may be much wider than r²SCAN's.", "r²SCAN can choose the wrong magnetic order, or give one to a crystal that really has none."], "caution": "Some of these results are doubtful; see the notes after them.", "values": {"refractive_index_at_long_wavelengths": 2.51, "electronic_permittivity": 6.28, "refractive_index_at_589_nm": 2.66, "refractive_index_at_589_nm_by_polarisation": {"perpendicular to the ab plane": 2.22, "along a": 2.86, "along b": 2.86}, "birefringence_at_long_wavelengths": 0.542, "birefringence_at_589_nm": 0.645, "abbe_number": null, "onset_of_direct_absorption_at_1_per_μm_eV": 2.67, "onset_above_band_gap_eV": 0.34, "onset_of_direct_absorption_at_10_per_μm_eV": 3.97, "direct_absorption_at_589_nm_per_μm": 0, "efficiency_of_an_ideal_solar_cell_0.5_μm_thick_by_direct_absorption_percent": 9.7}, "structure": {"cell": {"a": 5.838, "b": 10.119, "c": 5.974, "beta": 108.85}, "sites": [["Na", "2a", 0, 0, 0], ["Na", "4g", 0, 0.3396, 0], ["U", "4h", 0, 0.1668, 0.5], ["Ta", "2d", 0, 0.5, 0.5], ["N", "4i", 0.2436, 0, 0.6877], ["N", "8j", 0.2213, 0.341, 0.6883]], "relaxed_in": "r²SCAN", "starting_structure": "a calculated one from the Alexandria database"}, "ground_state": {"method": "r²SCAN", "program": "dft", "energy_above_hull_meV_per_atom": 10, "magnetic_order": "antiferromagnetic"}, "notes_on_the_results": {"notes": ["Every transition is moved up by 1.64 eV, which makes the least direct gap 2.33 eV, as in HSE06. That is also its band gap.", "The transition across r²SCAN's least direct gap, at Γ, is forbidden or nearly so: its Kane energy 2|p|²/m is under 0.01 eV. The first transition at that point whose mean Kane energy is 1 eV or more lies 2.64 eV higher.", "Direct absorption that is under 1 per μm, but can still matter in a thick piece, begins at the least direct gap of 2.33 eV.", "The polarisations' onsets lie close together: their spread, from where one reaches 1 per μm to where all do, is 0.02 eV.", "Up to 9 eV, the mean ε₂, smoothed by 0.1 eV, has peaks of 1.4 at 2.8 eV, 7.8 at 4.9 eV and 7.9 at 6.0 eV.", "The mean index rises by 0.1841 from 656 to 486 nm, for an Abbe number of 9.0, which doesn't count, since the crystal absorbs at or near those wavelengths.", "Sunlight (AM1.5G) offers 8.5 mA/cm² above the band gap of 2.33 eV, of which a film 500 nm thick on a mirror, with no reflection at its front, absorbs 5.2. With only the radiative loss of a perfect absorber with that gap, a film's efficiency would be 9.7%. That is as uncertain as the absorption near the edge.", "The shift exceeds the gap that it corrects, so the strength of the absorption near the edge is uncertain. Where that absorption is strong, the index is uncertain too, even at long wavelengths. In a magnet one shift for all transitions is crude, and those within an ion's own shell, which colour many such crystals, are missing. With uranium, spin–orbit coupling could lower the edge by anything from almost nothing to about 1.2 eV, and no value from this spectrum is corrected for that. If p, d or f levels of uranium form a band edge, spin–orbit coupling mixes them, which can brighten a weak or forbidden transition, though not one that parity forbids. r²SCAN misplaces the f levels of uranium, so the transitions from or to them are unreliable."]}, "run_times": {"this_property": ["HSE06 single point with band energies, 2 runs (12 atoms, 36 k-points, bands at 4 k-points, spin-polarised): 83 to 95 s each on 16 vCPUs (AMD EPYC).", "PBEsol+U single point, 2 runs (12 atoms, 3×3×3 k-mesh, spin-polarised): 22 to 38 s each on 4 vCPUs.", "PBEsol+U search for the lowest filling of the orbitals (12 atoms, 3×3×3 k-mesh, spin-polarised, light settings): 38 s on 4 vCPUs (AMD EPYC).", "r²SCAN single point with independent-particle optics, 2 runs (12 atoms, 240 k-points, spin-polarised): 47 s (1 k-point for the optics, 45 empty bands) and 17 min (66 empty bands, k·p interpolation between the k-points) on 16 vCPUs (AMD EPYC).", "Together these used 5.7 vCPU-hours."]}}